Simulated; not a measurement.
{"material": "amorphous SiO₂/largely crystalline HfO₂ with an oxide layer of 50% Ag and 50% Mg", "family": "dipole layers between amorphous silica and largely crystalline hafnia", "design": {"dopant": "Mg", "codopant": "Ag", "share": 50}, "added_cations_1e14_per_cm2": {"Ag": 3.63, "Mg": 3.63}, "method": "Learned potentials made this structure. NEP89 quenched the two films, and PET-MAD relaxed them, and then, with every mass set to 25 u, melted the middle of the stack at 5000 K, held it at 3200 K for 4.5 ps, cooled it to 1400 K in 9 ps and then to 100 K, and relaxed it. r²SCAN at 500 eV (PAW, Γ point, dipole correction) then relaxed it for up to 12 steps, towards 0.12 eV/Å. Atoms tagged 0 stayed where the potentials put them, and those tagged 2 moved as one body. The undoped stacks' and crystalline oxides' values were calculated beforehand in the DFT code, with the same PAW files. A threshold shift is the vacuum step of a blank, which is the same stack with a layer of HfO₂, less this stack's.", "check_against_measurements": "This method missed its check: for six elements, differences between mean shifts were 0.32 V off, where 0.25 was allowed and predicting no change gives 0.44. That supports a large change's direction, and not its size. The other quantities are unchecked. No measured shift was compared for Ag.", "limits": "There is no silicon channel, gate metal or fixed charge, and the layer was put at the interface by hand. The potentials have no explicit long-range electrostatics. PET-MAD's energies favour large dipoles more than r²SCAN's do, so it probably exaggerates differences between layers. The slab's free faces can set its gap. The melt's height is fixed by an assumed volume for each oxide, which the added thickness mostly repeats.", "note": "This is one small glass. Its step scatters from glass to glass by 0.6 to 1.2 V, depending on the layer, so only the mean of many is a prediction. A state's shares are as the DFT code divides it among the atoms, and another division would give other shares.", "zero_of_the_shifts": "The blank only adds HfO₂ to HfO₂, which should shift nothing, yet its vacuum step lies 0.26 ± 0.05 V from that of the stack with no layer, for an unknown cause. So the zero of these shifts is unsure by about that much, and those from the blank were mostly more negative than the measured ones.", "threshold_shift_of_all_cells_V": {"mean": -0.776, "standard_error": 0.081, "cells": 123, "mean_from_the_stack_with_no_layer": -0.506}, "r2SCAN": {"vacuum_step_hafnia_less_silica_eV": -1.087, "slab_gap_eV": 2.93, "highest_filled_state_shares": {"O": 0.51, "Si": 0.0, "Hf": 0.03, "Ag": 0.45, "Mg": 0.01}, "lowest_empty_state_shares": {"O": 0.44, "Si": 0.03, "Hf": 0.09, "Ag": 0.44, "Mg": 0.01}, "threshold_shift_V": -0.588, "largest_force_left_eV_per_angstrom": 0.081, "dopants": {"Ag": {"effective_coordination_number": 2.82, "oxygen_bond_angstrom": 2.282, "share_of_its_oxygens_on_Si": 0.67, "share_of_its_oxygens_on_Hf": 0.83}, "Mg": {"effective_coordination_number": 4.41, "oxygen_bond_angstrom": 2.024, "share_of_its_oxygens_on_Si": 0.44, "share_of_its_oxygens_on_Hf": 0.75}}, "Si_O_Si_bridges": 42, "oxygens_on_one_Si": 13, "O_O_bonds": 0}, "structure_from_the_learned_potentials": {"cell_angstrom": [10.5, 10.5, 29.0], "elements": "O O O Si O O O Si Si Si O O O O Si O O O O O O O O O O Si Si O O O Si Si O Si O O Si O O O Si Si Si O Si O O Si O O O O O O O O Si O Si O O Si Si O Si O Si Si O Si O O O Hf O O Hf O O Hf O O O Hf O O Hf Hf Hf O O Hf Hf O O O Hf Hf O O O O O O O Hf O Hf Hf Hf O O O O O O O Hf O O Hf O O Hf O Hf O O O Hf Hf O Hf O O O O O O O O Hf Hf O Ag Ag O Ag O Mg O O O Mg O Ag Mg Mg", "tags": "10011101101011011000001010011010111000100000101001110010001011000011011122122111111212222111221121222212211112121222111122112111111121211222212111111111111111", "positions_angstrom": [[8.141, 9.565, 12.728], [8.244, 7.063, 5.488], [1.873, 1.411, 7.307], [2.814, 2.868, 14.355], [3.093, 7.11, 12.894], [2.321, 6.251, 10.5], [1.326, 9.439, 7.576], [7.027, 5.818, 11.397], [0.248, 3.124, 9.641], [7.905, 9.722, 8.783], [7.603, 1.332, 13.97], [9.821, 8.393, 6.766], [7.34, 7.376, 11.677], [9.678, 2.969, 13.313], [4.308, 3.884, 6.696], [0.642, 0.548, 11.522], [5.919, 3.16, 12.868], [9.495, 9.501, 9.113], [7.973, 9.884, 5.572], [5.726, 4.216, 5.973], [7.394, 2.097, 5.84], [3.8, 10.243, 7.801], [10.122, 0.571, 13.72], [7.485, 3.846, 7.889], [7.316, 5.632, 9.783], [7.238, 3.66, 6.277], [0.405, 1.994, 7.056], [1.837, 3.432, 9.431], [5.506, 5.537, 11.951], [1.698, 5.361, 8.043], [4.127, 0.655, 15.869], [2.68, 9.256, 8.424], [4.021, 3.717, 10.957], [1.713, 9.867, 11.391], [0.204, 2.848, 11.239], [7.784, 0.582, 7.902], [1.443, 4.853, 6.512], [3.001, 4.612, 6.002], [3.532, 4.047, 13.476], [8.394, 4.509, 5.498], [8.338, 4.94, 8.747], [3.43, 1.327, 7.697], [1.965, 6.646, 8.982], [0.536, 7.417, 9.039], [6.973, 8.958, 11.746], [4.382, 4.26, 8.3], [9.626, 4.353, 9.658], [0.031, 8.687, 8.169], [7.431, 8.528, 7.745], [2.377, 9.763, 9.922], [2.927, 10.175, 12.436], [5.519, 9.167, 12.438], [0.649, 3.451, 6.42], [0.347, 5.81, 5.709], [7.12, 9.626, 10.219], [4.195, 2.248, 6.609], [9.213, 5.822, 6.024], [9.158, 5.789, 7.651], [4.739, 4.141, 12.343], [9.852, 1.128, 6.176], [1.689, 2.007, 13.484], [0.244, 1.792, 12.618], [8.248, 0.815, 6.349], [3.086, 7.684, 8.363], [8.273, 8.459, 6.329], [10.147, 2.132, 8.452], [1.785, 6.877, 11.941], [3.49, 3.443, 9.482], [3.798, 1.894, 9.169], [8.569, 0.058, 13.951], [1.136, 8.378, 11.722], [4.703, 9.773, 15.211], [9.279, 1.054, 21.236], [5.355, 9.89, 21.937], [1.99, 9.031, 14.873], [4.081, 2.748, 23.135], [5.554, 6.211, 21.624], [9.756, 9.86, 19.289], [10.161, 6.023, 19.356], [3.8, 4.142, 19.0], [0.256, 0.754, 16.791], [2.035, 4.51, 18.14], [8.3, 5.244, 14.719], [2.974, 7.773, 22.881], [7.945, 1.315, 18.061], [1.187, 4.424, 21.442], [5.448, 2.678, 21.594], [7.908, 1.011, 22.773], [0.517, 6.42, 21.424], [4.072, 1.82, 14.717], [7.944, 6.367, 17.642], [1.299, 2.5, 17.508], [2.734, 4.427, 22.744], [3.535, 9.728, 23.33], [8.997, 3.732, 20.92], [7.355, 6.91, 20.472], [0.116, 2.622, 21.701], [4.11, 0.631, 19.133], [6.154, 8.159, 22.426], [7.003, 5.998, 23.122], [3.941, 4.331, 21.099], [6.469, 4.396, 21.217], [4.874, 6.118, 19.404], [8.868, 9.532, 22.735], [1.28, 8.368, 21.972], [1.132, 6.32, 17.963], [0.405, 2.309, 19.563], [6.306, 2.707, 17.467], [9.003, 2.656, 19.174], [8.13, 7.632, 22.296], [9.908, 3.341, 17.475], [9.277, 2.681, 23.254], [5.005, 4.175, 17.434], [1.604, 2.757, 23.307], [1.705, 6.182, 23.185], [1.258, 0.765, 21.766], [5.14, 9.505, 19.743], [8.952, 7.67, 18.918], [8.634, 9.707, 15.357], [2.771, 7.468, 17.432], [10.366, 9.861, 21.173], [4.008, 7.801, 21.223], [0.001, 8.191, 17.586], [7.753, 3.414, 13.837], [6.292, 0.068, 23.512], [3.631, 8.852, 13.652], [9.606, 7.939, 20.892], [2.902, 2.242, 18.719], [2.698, 9.738, 18.874], [3.647, 7.888, 19.221], [8.751, 4.85, 16.629], [2.64, 0.534, 16.438], [8.041, 4.324, 22.62], [7.696, 8.92, 17.947], [6.572, 0.949, 21.208], [2.034, 6.843, 19.874], [7.589, 3.952, 18.456], [6.802, 2.763, 23.103], [9.433, 6.057, 22.632], [3.958, 0.951, 21.259], [4.16, 6.039, 23.143], [9.078, 10.27, 17.402], [2.834, 1.147, 22.905], [5.29, 2.515, 19.455], [5.437, 0.931, 12.649], [0.848, 6.998, 14.776], [5.075, 0.999, 17.176], [8.517, 7.454, 14.823], [2.053, 3.178, 15.729], [1.149, 0.359, 14.97], [0.69, 5.917, 12.582], [8.02, 4.786, 12.14], [7.37, 3.249, 15.872], [9.954, 4.575, 12.057], [0.042, 5.693, 16.377], [6.167, 8.921, 16.55], [1.797, 9.24, 17.088], [6.724, 5.619, 18.983]]}, "structure_after_r2SCAN": {"cell_angstrom": [10.5, 10.5, 29.0], "elements": "O O O Si O O O Si Si Si O O O O Si O O O O O O O O O O Si Si O O O Si Si O Si O O Si O O O Si Si Si O Si O O Si O O O O O O O O Si O Si O O Si Si O Si O Si Si O Si O O O Hf O O Hf O O Hf O O O Hf O O Hf Hf Hf O O Hf Hf O O O Hf Hf O O O O O O O Hf O Hf Hf Hf O O O O O O O Hf O O Hf O O Hf O Hf O O O Hf Hf O Hf O O O O O O O O Hf Hf O Ag Ag O Ag O Mg O O O Mg O Ag Mg Mg", "tags": "10011101101011011000001010011010111000100000101001110010001011000011011122122111111212222111221121222212211112121222111122112111111121211222212111111111111111", "positions_angstrom": [[8.247, 9.582, 12.616], [8.244, 7.063, 5.488], [1.873, 1.411, 7.307], [2.936, 2.897, 14.248], [3.195, 7.132, 12.83], [2.338, 6.251, 10.49], [1.326, 9.439, 7.576], [7.082, 5.845, 11.352], [0.252, 3.143, 9.622], [7.905, 9.722, 8.783], [7.669, 1.343, 13.781], [9.821, 8.393, 6.766], [7.424, 7.388, 11.646], [9.779, 3.005, 13.31], [4.308, 3.884, 6.696], [0.725, 0.592, 11.464], [5.989, 3.197, 12.771], [9.495, 9.501, 9.113], [7.973, 9.884, 5.572], [5.726, 4.216, 5.973], [7.394, 2.097, 5.84], [3.8, 10.243, 7.801], [10.21, 0.603, 13.642], [7.485, 3.846, 7.889], [7.314, 5.673, 9.737], [7.238, 3.66, 6.277], [0.405, 1.994, 7.056], [1.844, 3.438, 9.414], [5.564, 5.581, 11.9], [1.698, 5.361, 8.043], [4.279, 0.696, 15.737], [2.68, 9.256, 8.424], [4.054, 3.745, 10.921], [1.773, 9.891, 11.38], [0.211, 2.878, 11.215], [7.784, 0.582, 7.902], [1.443, 4.853, 6.512], [3.001, 4.612, 6.002], [3.621, 4.114, 13.414], [8.394, 4.509, 5.498], [8.338, 4.94, 8.747], [3.43, 1.327, 7.697], [1.965, 6.646, 8.982], [0.536, 7.417, 9.039], [7.042, 8.96, 11.711], [4.382, 4.26, 8.3], [9.631, 4.362, 9.63], [0.031, 8.687, 8.169], [7.431, 8.528, 7.745], [2.41, 9.774, 9.91], [3.013, 10.204, 12.392], [5.602, 9.161, 12.424], [0.649, 3.451, 6.42], [0.347, 5.81, 5.709], [7.104, 9.642, 10.196], [4.195, 2.248, 6.609], [9.213, 5.822, 6.024], [9.158, 5.789, 7.651], [4.808, 4.183, 12.277], [9.852, 1.128, 6.176], [1.792, 2.045, 13.394], [0.328, 1.831, 12.572], [8.248, 0.815, 6.349], [3.086, 7.684, 8.363], [8.273, 8.459, 6.329], [10.147, 2.132, 8.452], [1.855, 6.907, 11.932], [3.494, 3.444, 9.47], [3.798, 1.894, 9.169], [8.657, 0.086, 13.831], [1.195, 8.407, 11.725], [4.814, 9.775, 15.134], [9.582, 1.076, 21.04], [5.659, 9.913, 21.74], [2.118, 9.097, 14.801], [4.385, 2.77, 22.938], [5.858, 6.233, 21.428], [10.014, 9.876, 19.102], [10.462, 6.032, 19.194], [4.068, 4.161, 18.81], [0.406, 0.778, 16.633], [2.294, 4.501, 17.979], [8.438, 5.276, 14.592], [3.278, 7.796, 22.684], [8.157, 1.306, 17.918], [1.49, 4.446, 21.245], [5.752, 2.7, 21.398], [8.212, 1.033, 22.576], [0.821, 6.442, 21.228], [4.189, 1.822, 14.553], [8.247, 6.348, 17.486], [1.55, 2.475, 17.394], [3.038, 4.449, 22.547], [3.839, 9.751, 23.133], [9.297, 3.75, 20.725], [7.662, 6.921, 20.285], [0.42, 2.644, 21.504], [4.362, 0.638, 18.96], [6.457, 8.182, 22.229], [7.307, 6.021, 22.925], [4.244, 4.353, 20.902], [6.772, 4.419, 21.021], [5.182, 6.125, 19.204], [9.172, 9.554, 22.538], [1.584, 8.391, 21.775], [1.416, 6.307, 17.777], [0.678, 2.303, 19.389], [6.546, 2.702, 17.327], [9.262, 2.643, 19.007], [8.433, 7.655, 22.099], [10.157, 3.322, 17.326], [9.581, 2.703, 23.057], [5.232, 4.152, 17.222], [1.907, 2.779, 23.11], [2.009, 6.205, 22.989], [1.562, 0.787, 21.569], [5.424, 9.529, 19.542], [9.239, 7.666, 18.746], [8.706, 9.743, 15.234], [3.05, 7.464, 17.234], [10.669, 9.883, 20.976], [4.312, 7.823, 21.026], [0.267, 8.176, 17.406], [7.836, 3.429, 13.732], [6.596, 0.09, 23.315], [3.748, 8.869, 13.576], [9.912, 7.968, 20.703], [3.166, 2.258, 18.599], [2.974, 9.73, 18.688], [3.947, 7.884, 19.017], [9.012, 4.828, 16.468], [2.804, 0.621, 16.355], [8.344, 4.347, 22.423], [7.925, 8.88, 17.788], [6.875, 0.972, 21.011], [2.35, 6.834, 19.677], [7.844, 3.94, 18.296], [7.106, 2.786, 22.906], [9.737, 6.079, 22.435], [4.262, 0.974, 21.062], [4.463, 6.061, 22.947], [9.267, 10.279, 17.248], [3.137, 1.17, 22.708], [5.572, 2.526, 19.27], [5.514, 0.969, 12.498], [0.86, 7.171, 14.696], [5.289, 1.027, 16.99], [8.511, 7.478, 14.782], [2.218, 3.221, 15.624], [1.281, 0.408, 14.865], [0.764, 5.961, 12.594], [8.087, 4.797, 12.05], [7.618, 3.218, 15.737], [10.032, 4.628, 12.093], [0.293, 5.662, 16.216], [6.336, 8.933, 16.445], [2.031, 9.226, 16.934], [7.034, 5.621, 18.827]]}, "run_times": ["melt and quench of 2 cells with the learned potential PET-MAD, 64 runs (158 atoms): 2,712 to 5,168 s each on 4 vCPUs (AMD EPYC, Intel Xeon).", "r²SCAN relaxation, 124 runs (158 atoms): 103 to 993 s each on 16 vCPUs (AMD EPYC, Intel Xeon).", "HSE06 single point, 3 runs (158 atoms): 887 to 1,082 s each on 16 vCPUs (Intel Xeon)."]}